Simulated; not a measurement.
{"formula": "YAgHfS4", "space_group": "Imma", "property": "electronic permittivity and Born charges", "method": {"name": "HSE06 perturbation theory, with the ions held, on the structure from r²SCAN", "program": "dft", "known_error": "In our tests of HSE06 on 19 crystals without moments, the electronic permittivity was typically 2% from the measured one, and at worst 35% too low."}, "notes": ["The indices and the reflectance, at normal incidence, hold well below the gap and above the vibrations, and the polarisability is by Clausius and Mossotti's relation. A single permittivity is a mean over directions, and the single index and the reflectance follow from the mean electronic permittivity. The principal indices are listed lowest first, and the birefringence is their spread.", "Tensors have x along a and y in the plane of a and b, and a Born tensor is that of the atom at its site's listed position, with a row for each direction of the field. An element's sites are numbered in the structure's order.", "The structure's stability wasn't tested in HSE06.", "The values leave out spin–orbit coupling.", "The remaining notes are on the crystal's structure and ground state.", "r²SCAN puts Cu's and Ag's filled d levels too high, so such a compound's gap is typically 0.6 to 1.1 eV too narrow, and can close."], "caution": "Some of these results are doubtful; see the notes after them.", "values": {"electronic_permittivity": 6.23, "refractive_index": 2.5, "principal_refractive_indices": [2.446, 2.508, 2.533], "birefringence": 0.087, "reflectance_below_the_gap": 0.183, "electronic_polarisability_Å3_per_formula_unit": 24.9, "electronic_permittivity_tensor": [[6.42, 0, 0], [0, 5.98, 0], [0, 0, 6.29]], "born_charges_e": [{"site": "Ag", "mean": 1.18, "tensor": [[1.02, 0, 0], [0, 1.32, 0], [0, 0, 1.18]]}, {"site": "Y", "mean": 3.65, "tensor": [[3.17, 0, 0], [0, 4.2, 1.47], [0, 1.8, 3.58]]}, {"site": "Hf", "mean": 5.11, "tensor": [[6.45, 0, 0.77], [0, 3.63, 0], [0.54, 0, 5.27]]}, {"site": "S1", "mean": -2.53, "tensor": [[-3.22, 0, 0], [0, -2.42, -0.28], [0, -0.09, -1.94]]}, {"site": "S2", "mean": -2.44, "tensor": [[-2.09, 0, -0.19], [0, -2.16, 0], [-0.41, 0, -3.08]]}]}, "structure": {"cell": {"a": 7.56, "b": 7.89, "c": 11.002}, "sites": [["Ag", "4e", 0, 0.25, 0.6291], ["Y", "4a", 0, 0, 0], ["Hf", "4c", 0.25, 0.25, 0.25], ["S", "8h", 0, 0.0276, 0.249], ["S", "8i", 0.2439, 0.25, 0.0198]], "relaxed_in": "r²SCAN", "starting_structure": "a calculated one from the Alexandria database"}, "ground_state": {"method": "r²SCAN", "program": "dft", "energy_above_hull_meV_per_atom": 0, "magnetic_order": "none"}, "notes_on_the_results": {"notes": ["Where the gap without exact exchange is narrow or closed, as it is here, HSE06's electronic permittivity can be far off."]}, "run_times": {"this_property": ["HSE06 single point (14 atoms, 3×3×3 k-mesh): 19 s on 16 vCPUs (AMD EPYC).", "HSE06 DFPT permittivity and Born charges with their ground state (14 atoms, 3×3×3 k-mesh, 6×6×6 k-mesh for the field's response in a reduced basis, 2×2×2 k-mesh for the exact exchange in that response): 46 min on 32 vCPUs (AMD EPYC).", "Together these used 24 vCPU-hours."]}}